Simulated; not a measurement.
{"formula": "MnAl2O4", "space_group": "Fd-3m", "property": "relaxed structure and ground state", "method": {"name": "rev-vdW-DF2", "program": "VASP 6.6.1", "in_general": "The crystal is relaxed with density functional theory in VASP, a plane-wave PAW code, using rev-vdW-DF2, a nonlocal van der Waals functional, with spin. DFT starts from a learned potential's guess (PET-MAD or PET-OMat) where that lies near the starting structure, and from the starting structure too where the guess goes far. A few collinear magnetic orders are tried wherever a moment survives, and the relaxation keeps the starting symmetry unless such an order lowers it. All this is at 0 K, for perfectly ordered crystals, without zero-point energy, spin–orbit coupling or a Hubbard U. VASP gives the energies, forces and stresses, and our own optimiser moves the atoms and the cell, with the stress corrected for the finite cutoff.", "caveats": ["This functional's exchange is a GGA's, which makes a magnetic insulator's gap far too narrow, or closes it. In our test rev-vdW-DF2 gave NiCl₂ 1.0 eV, where HSE06 gave 4.2."]}, "notes": ["This functional's exchange is a GGA's, which makes a magnetic insulator's gap far too narrow, or closes it. In our test rev-vdW-DF2 gave NiCl₂ 1.0 eV, where HSE06 gave 4.2."], "structure": {"origin_choice": 2, "cell": {"a": 8.231}, "sites": [["Mn", "8a", 0.125, 0.125, 0.125], ["Al", "16d", 0.5, 0.5, 0.5], ["O", "32e", 0.266, 0.266, 0.266]], "relaxed_in": "rev-vdW-DF2", "starting_structure": "a calculated one from the Materials Project", "before_relaxation": {"space_group": "Fd-3m", "origin_choice": 2, "cell": {"a": 8.187}, "sites": [["Mn", "8a", 0.125, 0.125, 0.125], ["Al", "16d", 0.5, 0.5, 0.5], ["O", "32e", 0.2664, 0.2664, 0.2664]]}}, "values": {"volume_Å3_per_atom": 9.96, "density_g_per_cm3": 4.12, "formation_energy_eV_per_atom": -2.735, "band_gap_eV": 2.4, "least_direct_gap_eV": 2.4, "magnetic_order": "antiferromagnetic", "net_spin_moment_μB_per_formula_unit": 0.0, "largest_atomic_spin_moment_μB": 3.85}, "notes_on_the_results": {"notes": ["Relaxed MnAl₂O₄: space group Fd-3m, 14 atoms in the primitive cell, 9.96 Å³ per atom, 4.12 g/cm³", "Neighbours: Mn has 4 O at 2.01 Å [MnO₄ tetrahedron]. Al has 6 O at 1.94 Å [AlO₆ octahedron, angles 82 to 98°]. O has 3 Al at 1.94 Å and 1 Mn at 2.01 Å. The shortest Al–Al distance is 2.91 Å, Mn–Al 3.41 Å and Mn–Mn 3.56 Å.", "Formation energy: −2.735 eV per atom, from antiferromagnetic γ-Mn (space group I4/mmm, not its usual form), fcc Al (space group Fm-3m) and O₂ molecules.", "Magnetism: antiferromagnetic, with no net moment. Spins are opposed in all of the Mn–Mn pairs at 3.56 Å. The spins form alternating (100) layers, 2.1 Å apart. The moments within atomic spheres, whose radii are about 0.4 of each atom's shortest bond and so grow with it, are Mn ±3.85, O ±0.05 μB.", "This is the lowest state found from five collinear starts. On the structure relaxed from parallel spins, rougher runs with fewer k-points give the states these energies in meV per Mn, by the share of Mn–Mn pairs that are opposed: this order (all at 3.56 Å), −56; 3/4 at 3.56 Å, −46; half at 3.56 Å, −34; 1/4 at 3.56 Å, −19.0; parallel, 0. With the full k-points, and relaxed only where that promised a gain, this state lies 56 meV per Mn below parallel spins. This order promised next to none, so its structure is the one to which the parallel start relaxed.", "Band gap (rev-vdW-DF2): 2.40 eV, direct, at Γ. The valence bands are as high at a point near k = (0.29, 0.29, 0), to within 0.01 eV. Here k is in the reciprocal axes of the conventional cell."]}, "run_times": {"this_calculation": ["VASP, rev-vdW-DF2 single point, 6 runs (14 atoms, spin-polarised): from 30 s (3×3×3 k-mesh, light settings) to 75 s (5×5×5 k-mesh) on 16 vCPUs, summing to 5.0 min.", "VASP, rev-vdW-DF2 single point, 3 runs (28 atoms, 32 k-points, spin-polarised, light settings): 94 s to 2.0 min each on 32 vCPUs, summing to 5.3 min.", "The learned potential PET-OMat, finite-difference Hessian to precondition DFT's relaxation (14 atoms): 10 s on 4 vCPUs (AMD EPYC).", "VASP, rev-vdW-DF2 relaxation (14 atoms, 4×4×4 k-mesh, spin-polarised, 3 steps): 2.8 min on 16 vCPUs (AMD EPYC).", "VASP, rev-vdW-DF2 single point with band energies (14 atoms, 5×5×5 k-mesh, bands at 42 k-points, spin-polarised): 95 s on 16 vCPUs (AMD EPYC).", "Together these used 5.3 vCPU-hours."]}}